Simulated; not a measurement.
{"formula": "Ga3AlSb4", "space_group": "P-43m", "property": "second-order optical susceptibility", "method": {"name": "r²SCAN perturbation theory to third order, for the electrons at low frequency with the ions held, on the structure from r²SCAN+rVV10", "program": "The DFT code, with our own scripts for the figures over directions", "known_error": "In our tests on CdTe, ZnGeP₂, GaAs and ZnO, whose gaps in r²SCAN are under 1.5 eV, the largest entries were 1.2, 1.2, 1.35 and 3.2 times those measured with infrared light (ZnO's by Zu et al., arXiv:2304.14532), and a smaller entry was far rougher."}, "notes": ["The response has local fields but no excitons, and keeps r²SCAN's own gap, which is about 0.7 eV on its k-mesh, though a mesh can miss the band edges.", "d is half of χ⁽²⁾, in Voigt's notation with x, y and z along a, b and c. Symmetry, and Kleinman's at low frequency, gives the entries that aren't listed, and all change sign in the inverted crystal.", "A powder's d is Kurtz and Perry's root mean square over orientations, which ignores phase matching. The largest d is a size, without its sign.", "A direction in square brackets is a lattice vector's.", "The values leave out spin–orbit coupling.", "The remaining notes are on the crystal's structure and ground state.", "Without spin–orbit coupling, a narrow gap in r²SCAN+rVV10 of a compound of Sb, Te, Hg or Tl can be too wide as well as too narrow.", "With spin–orbit coupling a gap in r²SCAN+rVV10 is usually too narrow, so it needn't be nearer the real one than the gap without."], "values": {"powder_d_pm_per_V": 195, "largest_d_with_pump_and_harmonic_polarised_alike_pm_per_V": 267, "light_polarised_for_that_d": "along [111]", "d_pm_per_V": {"d14": 231}, "refractive_index": 3.694, "miller_ratio_pm_per_V": 0.097}, "structure": {"cell": {"a": 6.119}, "sites": [["Ga", "3c", 0, 0.5, 0.5], ["Al", "1a", 0, 0, 0], ["Sb", "4e", 0.2507, 0.2507, 0.2507]], "relaxed_in": "r²SCAN+rVV10", "starting_structure": "an ordered model of a disordered alloy, made by putting other elements into a structure from the Materials Project or the Crystallography Open Database and relaxing it with the learned potential PET-OMat"}, "ground_state": {"method": "r²SCAN+rVV10", "program": "dft", "energy_above_hull_meV_per_atom": 2, "magnetic_order": "none"}, "notes_on_the_results": {"notes": ["Miller's ratio is the powder's d over the cube of the mean linear susceptibility. The run bounds its own numerical error at 0.52 pm/V in an entry of d."]}, "run_times": {"this_property": ["r²SCAN DFPT Raman tensors and χ⁽²⁾ with their ground state (8 atoms, 4×4×4 k-mesh, 9×9×9 k-mesh for the density and further k-points of its own for the field's response): 2.4 min on 16 vCPUs (AMD EPYC)."]}}